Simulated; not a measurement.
{"formula": "Y2Zn17", "space_group": "R-3m", "property": "Raman spectrum", "method": {"name": "harmonic modes at Γ, from force constants by perturbation theory in r²SCAN", "program": "The DFT code, with our own scripts for the modes and their symmetries", "known_error": "In our tests on 8 metals, half of 23 measured Raman lines were met within 2.1%, but three were 13 to 15% off."}, "notes": ["The lines' areas aren't calculated.", "The k-points can move a metal's low modes far: in our tests a denser mesh raised one by half in one metal, and made a large imaginary one real in another."], "caution": "Some of these results are doubtful; see the notes after them.", "values": {"lines_allowed_by_symmetry": 13, "strongest_line_cm-1": null, "strongest_line_percent_of_area": null, "strongest_line_efficiency_1e-9_per_cm_per_sr": null, "total_efficiency_1e-9_per_cm_per_sr": null, "lines": [{"frequency_cm-1": 68, "symmetry": "Eg", "kinetic_energy_and_motion": "Zn 96%"}, {"frequency_cm-1": 93, "symmetry": "Eg", "kinetic_energy_and_motion": "Zn 98%"}, {"frequency_cm-1": 103, "symmetry": "A1g", "kinetic_energy_and_motion": "Zn 100%"}, {"frequency_cm-1": 113, "symmetry": "Eg", "kinetic_energy_and_motion": "Zn 69%, Y 31%"}, {"frequency_cm-1": 117, "symmetry": "A1g", "kinetic_energy_and_motion": "Y 80%, Zn 20%"}, {"frequency_cm-1": 124, "symmetry": "Eg", "kinetic_energy_and_motion": "Zn 100%"}, {"frequency_cm-1": 148, "symmetry": "A1g", "kinetic_energy_and_motion": "Zn 100%"}, {"frequency_cm-1": 150, "symmetry": "Eg", "kinetic_energy_and_motion": "Zn 57%, Y 43%"}, {"frequency_cm-1": 161, "symmetry": "A1g", "kinetic_energy_and_motion": "Zn 90%"}, {"frequency_cm-1": 173, "symmetry": "Eg", "kinetic_energy_and_motion": "Zn 86%"}, {"frequency_cm-1": 183, "symmetry": "A1g", "kinetic_energy_and_motion": "Zn 90%"}, {"frequency_cm-1": 190, "symmetry": "Eg", "kinetic_energy_and_motion": "Zn 96%"}, {"frequency_cm-1": 228, "symmetry": "Eg", "kinetic_energy_and_motion": "Zn 100%"}], "optical_modes_by_where_symmetry_allows_them": {"Raman": "5A1g + 8Eg", "infrared": "7A2u + 10Eu", "neither Raman nor infrared": "3A1u + 3A2g"}}, "structure": {"cell": {"a": 8.854, "c": 12.968}, "sites": [["Y", "6c", 0, 0, 0.3355], ["Zn", "6c", 0, 0, 0.0992], ["Zn", "9d", 0.5, 0, 0.5], ["Zn", "18f", 0.2955, 0, 0], ["Zn", "18h", 0.1626, 0.8374, 0.4866]], "relaxed_in": "r²SCAN", "starting_structure": "a measured one from the Crystallography Open Database"}, "ground_state": {"method": "r²SCAN", "program": "dft", "energy_above_hull_meV_per_atom": 0, "magnetic_order": "none"}, "notes_on_the_results": {"notes": ["In r²SCAN the crystal has no gap, so any laser would be in resonance.", "A separate calculation of its harmonic spectrum, by frozen waves, found no imaginary mode at its own wavevectors."]}, "run_times": {"this_property": ["r²SCAN DFPT Γ-point phonons with their ground state (19 atoms, 400 k-points): 99 min on 16 vCPUs (Intel Xeon)."]}}